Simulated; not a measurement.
{"formula": "Pu(NO2)3", "space_group": "R3m", "property": "effective masses", "method": {"name": "r²SCAN without spin–orbit coupling or phonons, as the bare bands' conductivity masses, averaged over each edge's carriers at 300 K", "program": "The DFT code and BoltzTraP2 26.3.1"}, "notes": ["A carrier's mass is the harmonic mean over directions.", "The distance to the next band is the least at one k-point, among the states within 0.1 eV of the edge.", "The masses are averaged over magnetic domains.", "The moments are held in their order, which a real crystal may have lost at 300 K. Another order, even of nearly the same energy, can halve or double a heavy mass.", "Values are capped at 50 mₑ. A heavier mass is only rough, and the interpolation's noise can make it far too light.", "In reality an actinide's 5f bands are much changed by spin–orbit coupling and by correlation, which are left out, so the figures for any edge that is made of them are only a rough guide.", "The remaining notes are on the crystal's structure and ground state.", "A partly filled 5f shell has several states in r²SCAN, and a calculation can end in one that is up to 0.1 eV per atom above the lowest, with another gap and another ranking of the magnetic orders.", "r²SCAN puts the filled 5f levels of plutonium too high and the empty ones too low, so the real gap may be much wider than r²SCAN's, as it was by 1.5 to 2 eV in our tests of three dioxides.", "With spin–orbit coupling a gap in r²SCAN is usually too narrow, so it needn't be nearer the real one than the gap without.", "r²SCAN can choose the wrong magnetic order, or give one to a crystal that really has none."], "caution": "Some of these results are doubtful; see the notes after them.", "structure": {"cell": {"a": 10.184, "c": 4.187}, "sites": [["Pu", "3a", 0, 0, 0], ["N", "9b", 0.155, 0.845, 0.444], ["O", "9b", 0.0842, 0.9158, 0.4966], ["O", "9b", 0.1936, 0.8064, 0.6927]], "relaxed_in": "r²SCAN", "starting_structure": "a calculated one from the Open Quantum Materials Database"}, "values": {"electron_mass_mₑ": 15, "electron_masses_by_direction_mₑ": {"in the ab plane": 12, "along c": 21}, "electron_density_of_states_mass_mₑ": 12, "effective_density_of_conduction_states_at_300_K_per_cm3": 1e+21, "distance_to_the_next_conduction_band_of_its_spin_eV": 0.0, "hole_mass_mₑ": 40, "hole_masses_by_direction_mₑ": {"in the ab plane": "over 50", "along c": 17}, "hole_density_of_states_mass_mₑ": 17, "effective_density_of_valence_states_at_300_K_per_cm3": 1.7e+21, "distance_to_the_next_valence_band_of_its_spin_eV": 0.15}, "ground_state": {"method": "r²SCAN", "program": "dft", "energy_above_hull_meV_per_atom": 254, "magnetic_order": "antiferromagnetic"}, "notes_on_the_results": {"notes": ["Holes: 110 mₑ in the ab plane and 17.2 along c, with a harmonic mean of 39.6. Their density-of-states mass, with all bands and valleys, is 16.8 mₑ. At the edge's own wavevector, the next band of its spin lies 0.31 eV lower. Among the states within 0.1 eV of the edge, that vertical distance falls to about 0.15 eV.", "HSE06 puts a band edge in another valley, so the masses may differ from these.", "The gap of these bands, 0.82 eV, is well under HSE06's, 3.14, so their edges may be other states than the real ones, or have other shapes.", "The magnetic cell is twice as large as the crystal's primitive cell. That folds the bands, so the next band can be the same one, brought from another wavevector.", "The remaining notes are on the crystal's structure and ground state.", "The ground state's moments on plutonium are the spins alone, without the orbital moments that spin–orbit coupling brings. The real moments on plutonium, and their order, may be quite different, or they may vanish.", "In its magnetic order, a distortion shifts atoms by up to 0.08 Å, which is averaged out in the structure that is given."], "on_the_method": {"known_error": "We have no test on magnets or on bands as narrow as its electrons' and holes', whose masses depend strongly on the functional, and whose real carriers often hop as small polarons."}}, "run_times": {"this_property": ["r²SCAN single point with band energies, 5 runs (20 atoms, 162 k-points, spin-polarised): from 1.8 min to 4.8 min (both of those: bands at 320 k-points) on 16 vCPUs, summing to 13 min.", "BoltzTraP2, band interpolation and Boltzmann transport (20 atoms, 10 bands, 174 irreducible k-points): 6 s on 4 vCPUs (Intel Xeon).", "Together these used 3.3 vCPU-hours."]}}